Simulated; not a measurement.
{"formula": "Zr2NiAsP", "space_group": "P6_3/mmc", "property": "relaxed structure and formation energy", "method": {"name": "r²SCAN", "program": "dft", "known_error": "On compounds other than oxides and halides in our tests, it missed measured formation enthalpies by 0.06 eV per atom and volumes by 1.6% on average. Its competing phases and elements may have used any of our builds. Put on one zero, their energies agreed within 0.13 meV per atom in nine of ten, but about one magnetic run in fifty ended in another state."}, "notes": ["A learned potential took the relaxation's first steps, and DFT finished it. No distortion of lower symmetry was looked for, except any that an order of spins or orbitals brings, so the crystal may be unstable against one.", "The hull is built from a list of measured and predicted phases of these elements, in the same method. Most of those were relaxed by a learned potential and then loosely by DFT, which in a few left the potential's cell as it was.", "In our tests the cohesive energies of 22 transition metals missed by 0.4 eV per atom on average, and a compound carries its elements' errors in proportion.", "The states at the Fermi level are averaged over about 0.1 eV.", "Our list of phases has no other structure of this formula, so none was compared."], "values": {"formation_energy_eV_per_atom": -1.299, "energy_above_hull_meV_per_atom": 0, "cohesive_energy_eV_per_atom": 5.76, "band_gap_eV": 0.0, "states_at_fermi_level_per_eV_per_atom": 0.17, "unenhanced_sommerfeld_coefficient_mJ_per_K2_per_mol_of_atoms": 0.4, "density_g_per_cm3": 6.89, "volume_Å3_per_atom": 16.73, "magnetic_order": "none", "dimensions_of_bonding": 3, "is_polar": false, "nearest_neighbours_Å": {"Ni–P": 2.19, "Zr–As": 2.69}, "neighbours": {"Zr": "3 As at 2.69 Å, 3 Ni at 2.83 Å, 3 P at 2.83 Å and 10 Zr (1 at 3.60, 6 at 3.79 and 3 at 3.82 Å) [ZrAs₃P₃ octahedron, angles 84 to 93°]", "Ni": "3 P at 2.19 Å and 6 Zr at 2.83 Å [NiP₃ trigonal plane]", "As": "6 Zr at 2.69 Å", "P": "3 Ni at 2.19 Å and 6 Zr at 2.83 Å"}, "shortest_distances_of_other_pairs_Å": {"Ni–Ni": 3.79}, "lowest_mixture_of_other_formulas": [{"formula": "ZrNiP", "space_group": "P6_3/mmc", "share_of_atoms": 0.6, "formation_energy_eV_per_atom": -1.253, "structure_is_from": "our own calculations"}, {"formula": "ZrAs", "space_group": "P6_3/mmc", "share_of_atoms": 0.4, "formation_energy_eV_per_atom": -1.332, "structure_is_from": "the Materials Project"}], "energy_above_that_mixture_meV_per_atom": -15}, "structure": {"cell": {"a": 3.79, "c": 13.451}, "sites": [["Zr", "4f", "1/3", "2/3", 0.6163], ["Ni", "2b", 0, 0, 0.25], ["As", "2a", 0, 0, 0], ["P", "2c", "1/3", "2/3", 0.25]], "relaxed_in": "r²SCAN", "before_relaxation": {"source": "a calculated one, made by putting other elements into a structure from the Materials Project or the Crystallography Open Database and relaxing it with the learned potential PET-OMat", "space_group": "P6_3/mmc", "cell": {"a": 3.776, "c": 13.786}, "sites": [["Zr", "4f", "1/3", "2/3", 0.6198], ["Ni", "2b", 0, 0, 0.25], ["As", "2a", 0, 0, 0], ["P", "2c", "1/3", "2/3", 0.25]]}}, "notes_on_the_results": {"notes": ["Through its 3 As and 3 P, Zr shares a face with 1 Zr, edges with 9 Zr and 3 Ni, and corners with 9 Zr (Zr–P/As–Zr 135 to 180°) and 3 Ni. Through its 3 P, Ni shares edges with 6 Zr, and corners with 6 Zr and 6 Ni (Ni–P–Ni 120°).", "The formation energy is relative to ω-Zr (lower in r²SCAN than its usual form), ferromagnetic fcc Ni, black As (not its usual form) and black P (measured enthalpies usually start from red P or else from white P, which lies higher).", "No lower state came from starting with parallel spins.", "It has no gap, as the valence and conduction bands overlap, by at least 0.62 eV."]}, "run_times": {"relaxation_and_ground_state": ["r²SCAN single point, 5 runs (10 atoms): from 8 s (243 k-points, light settings) to 15 s (676 k-points) on 4 vCPUs (AMD EPYC), summing to 56 s.", "r²SCAN relaxation (10 atoms, 300 k-points, 5 steps): 18 s on 4 vCPUs (AMD EPYC).", "r²SCAN single point with band energies, 2 runs (10 atoms, 363 k-points): 9 s (bands at 123 k-points) and 12 s (bands at 389 k-points) on 16 vCPUs (AMD EPYC).", "r²SCAN single point with band energies, 2 runs (10 atoms, 363 k-points): 12 s (bands at 12 k-points) and 16 s (bands at 40 k-points) on 4 vCPUs (AMD EPYC).", "Together these used 12 vCPU-minutes."]}}